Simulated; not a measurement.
{"formula": "BaC2O4·2H2O", "space_group": "P2_1/c", "property": "refractive index and optical absorption", "method": {"name": "r²SCAN+rVV10 by independent particles, moved to HSE06's gap, without excitons, local fields, phonons or spin–orbit coupling", "program": "dft", "known_error": "In our tests on 54 crystals with direct gaps over 1.2 eV, it missed the refractive index measured below the gap by 3% on average, while Abbe numbers were about a quarter too high, and absorption near the edge was often only half the measured."}, "notes": ["Local fields, which are strong in a molecule or a molecular ion, would lower the index most along its bonds, and can halve the birefringence, though they hardly changed a carbonate's.", "The remaining notes are on the crystal's structure and ground state.", "The gap in r²SCAN+rVV10 is typically 20 to 30% too narrow, by our tests."], "values": {"refractive_index_at_long_wavelengths": 1.62, "electronic_permittivity": 2.62, "refractive_index_at_589_nm": 1.64, "refractive_index_at_589_nm_by_polarisation": {"at 38° from c": 1.53, "at 22° from a": 1.63, "along b": 1.74}, "birefringence_at_long_wavelengths": 0.203, "birefringence_at_589_nm": 0.216, "abbe_number": 56, "onset_of_direct_absorption_at_1_per_μm_eV": 5.41, "onset_above_band_gap_eV": 0.32, "onset_of_direct_absorption_at_10_per_μm_eV": 6.2, "direct_absorption_at_589_nm_per_μm": 0, "efficiency_of_an_ideal_solar_cell_0.5_μm_thick_by_direct_absorption_percent": 0.0}, "structure": {"cell": {"a": 7.394, "b": 11.011, "c": 6.994, "beta": 105.9}, "sites": [["Ba", "4e", 0.1941, 0.0093, 0.2888], ["H", "4e", 0.2522, 0.2175, 0.9022], ["H", "4e", 0.3632, 0.5227, 0.2747], ["H", "4e", 0.4058, 0.1109, 0.7366], ["H", "4e", 0.4643, 0.242, 0.4653], ["C", "4e", 0.0378, 0.7469, 0.4894], ["C", "4e", 0.2086, 0.6994, 0.4206], ["O", "4e", 0.0125, 0.6412, 0.9954], ["O", "4e", 0.0615, 0.1652, 0.9622], ["O", "4e", 0.2296, 0.5862, 0.4241], ["O", "4e", 0.3107, 0.7237, 0.8687], ["O", "4e", 0.353, 0.2524, 0.8508], ["O", "4e", 0.4199, 0.028, 0.6902]], "relaxed_in": "r²SCAN+rVV10", "starting_structure": "a calculated one from the Materials Project"}, "ground_state": {"method": "r²SCAN+rVV10", "program": "dft", "energy_above_hull_meV_per_atom": 29, "magnetic_order": "none"}, "notes_on_the_results": {"notes": ["Every transition is moved up by 1.32 eV, which makes the least direct gap 5.11 eV, as in HSE06. The band gap in HSE06 is 5.09 eV, and without phonons nothing is absorbed between the two.", "The transition across r²SCAN+rVV10's least direct gap, at Γ, is forbidden or nearly so: its Kane energy 2|p|²/m is under 0.01 eV. The first transition at that point whose mean Kane energy is 1 eV or more lies 1.18 eV higher.", "Some polarisation reaches 1 per μm at 5.37 eV, and at 5.58 eV all of them do, a spread of 0.21 eV. The first polarisation lies along b and the last nearly perpendicular to the ab plane, 90° apart. In between, the strongest absorption falls back to 1.6 per μm, at 5.48 eV.", "Up to 12 eV, the mean ε₂, smoothed, has peaks of 1.4 at 6.4 eV, 2.9 at 9.6 eV and 2.4 at 11.1 eV.", "The onsets share the error of HSE06's gap. In our tests on crystals other than halides to which it gave 4 to 6 eV, HSE06 missed 14 measured band gaps by 0.4 eV on average, nearly always too narrow, and 28 edges of absorption by as much, either way."]}, "run_times": {"this_property": ["HSE06 single point with band energies (52 atoms, 12 k-points, bands at 6 k-points): 51 s on 16 vCPUs (AMD EPYC).", "r²SCAN+rVV10 single point with independent-particle optics, 2 runs (52 atoms, 32 k-points): 31 s (1 k-point for the optics, 100 empty bands) and 9.4 min (150 empty bands) on 16 vCPUs (AMD EPYC).", "Together these used 2.9 vCPU-hours."]}}